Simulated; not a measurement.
{"formula": "ZnV2O6", "space_group": "C2/m", "property": "barrier to an ion's migration", "of": {"ion": "Zn", "charge": 2, "mechanism": "vacancy", "path": "the easiest"}, "method": {"name": "HSE06 in a supercell, on paths from nudged elastic bands in the learned potential PET-MAD", "program": "The DFT code, with UPET 0.3.1 and ASE 3.30 for the paths", "known_error": "In our tests on 21 barriers of charged defects in insulators, nearly all of them vacancies, HSE06 missed the measured one by 0.16 eV on average and was too low in 17, where r²SCAN missed by 0.13 eV."}, "notes": ["The barrier is the least energy, above the lowest form of one isolated vacancy, at which the hops that were found join into an endless path. The energy to make the vacancy, its binding to other defects, and zero-point motion are left out.", "The supercell has 72 atoms and repeats every 9.3 Å, with the crystal's lattice held. The vacancy is made by removing Zn²⁺, against a uniform background charge, so no polaron goes with it. The lattice is r²SCAN's, and HSE06's own could give another barrier. The potential has no notion of charge, so its own energies may be those of another charge.", "The potential's own figures and the size corrections come from structures that the learned potential PET-MAD relaxed and DFT didn't. The potential was trained on r²SCAN, and has no notion of charge.", "Each energy has its own size correction, for the strain between the defect and its periodic copies, which the potential finds in a cell of 288 atoms. By a sum over point charges, the charge's interaction with its copies makes the barrier too high by about 0.6 eV divided by the static permittivity, which wasn't calculated.", "HSE06 samples the supercell's whole zone with one special k-point.", "The search follows a limited number of forms and hops, and can miss a lower path.", "Fixed settings of the search for hops, unless a run says otherwise: BFGS relaxes the defect's forms to 0.015 eV/Å or for 150 steps, whichever comes first. Each hop is first relaxed halfway along, in up to 5 of the roomiest ways past the atoms in between. Only hops that may bear on a barrier, and a few more, get a band, by one of those ways. Another way gets one only if its middle lies below that band's top, so a lower way can be missed. A band starts with 5 to 9 images between its ends, and has springs of 1 eV/Å² and the improved tangent. FIRE moves it to 0.3 eV/Å or for 25 steps, and then, with its top image climbing and looser limits for the others, to 0.04 eV/Å or for 80 steps. A band that passes a resting place is split there. A top image that hasn't settled is then moved on its own, by BFGS. A hop is given up if its ends relax to other places, if over 0.12 eV/Å is left on its top image, or if an atom jumps over 2.2 Å between images. In a larger cell BFGS relaxes each form and saddle to 0.01 eV/Å or for 110 steps, with a saddle kept from moving along its band. Any band still running 120 minutes into the search is stopped, and so is any relaxation at 180 minutes.", "Fixed settings of DFT's correction of a hop: it takes up to 10 quasi-Newton steps, which start from the potential's force constants and move no atom over 0.2 Å. They end once the next is predicted to change the energy by under 0.02 eV, or 0.06 after the last that is allowed, and that change is added. A saddle whose first forces reach 0.15 eV/Å (rms) is also tested by a step off it, if any step is left. HSE06 takes its own such steps after the semilocal functional's, from that one's geometry and force constants wherever it has settled the cell.", "The remaining notes are on the crystal's structure and ground state.", "A measured crystal that otherwise matches it is reported with a distortion to a lower symmetry, which the calculated one lacks.", "In our tests on thirteen oxides of pentavalent V, the gap in r²SCAN was from 13% narrower than the measured one to 30% wider, and more often wider."], "structure": {"cell": {"a": 9.265, "b": 3.478, "c": 6.632, "beta": 110.34}, "sites": [["Zn", "2a", 0, 0, 0], ["V", "4i", 0.1958, 0, 0.6607], ["O", "4i", 0.0379, 0, 0.7276], ["O", "4i", 0.3059, 0, 0.4325], ["O", "4i", 0.3458, 0, 0.8888]], "relaxed_in": "r²SCAN", "starting_structure": "a calculated one from the Materials Project"}, "values": {"barrier_eV": 0.69, "path_crosses_the_crystal": "along b", "hops_calculated_in_DFT": [{"between": "two Zn sites", "length_Å": 3.48, "direction": "along b", "saddle_above_the_lowest_form_eV": 0.69}], "neighbours_of_the_moving_ion": {"at_the_limiting_saddle": "3 O at 1.85 to 1.90 Å", "nearest_other_atom_there": "O at 2.50 Å", "nearest_O_there_had_they_not_moved": "1.49 to 1.90 Å", "nearest_O_when_it_is_on_its_lattice_site": "6 at 1.96 to 2.21 Å"}, "size_correction_in_the_barrier_eV": 0.04, "by_the_learned_potential_alone": {"barrier_eV": 0.6, "energies_along_the_limiting_hop_without_size_correction_eV": [0.0, 0.09, 0.27, 0.56, 0.38, 0.56, 0.29, 0.1, 0.0], "limiting_hop_bows_by_Å": 0.9}}, "ground_state": {"method": "r²SCAN", "program": "dft", "energy_above_hull_meV_per_atom": 4, "magnetic_order": "none"}, "notes_on_the_results": {"notes": ["In the potential, and before any correction for the cell's size, the limiting hop has a resting place on the way, 0.18 eV below the saddle.", "For comparison, r²SCAN by the DFT code puts the limiting saddle 0.70 eV above the same form of the vacancy, with the same correction for the cell's size, where HSE06 has 0.69.", "On the vacancy as r²SCAN had relaxed it, HSE06 found forces of 0.72 eV/Å (rms), and took 1 step, which moved atoms by up to 0.06 Å. On the saddle as r²SCAN had relaxed it, HSE06 found forces of 0.72 eV/Å (rms), and took 1 step, which moved atoms by up to 0.07 Å.", "Of 2 candidate hops, the potential has a finished band for each. With no correction for the cell's size, it has the limiting hop's top at 0.56 eV. The lowest hop that this calculation left to the potential is one of 4.95 Å along ⟨110⟩, with its top at 1.92 eV.", "In the supercell the potential has 0.56 eV for the saddle that limits its own easiest path, and on the same structures, with no atom moved, a second potential, PET-OMat, has 0.57 eV."]}, "run_times": {"this_property": ["HSE06 single point, 6 runs: from 10 s (9 atoms, 60 k-points) to 71 s (71 atoms, 1 k-point, charged cell) on 16 vCPUs (AMD EPYC), summing to 3.8 min.", "r²SCAN single point, 5 runs: from 5 s (9 atoms, 60 k-points) to 39 s (71 atoms, 1 k-point, charged cell) on 4 vCPUs, summing to 1.8 min.", "The learned potential PET-MAD, relaxations and nudged elastic bands for a vacancy's hops, then single points of the smaller cell in PET-OMat (71 atoms, at least 2 paths, minima and saddles relaxed again with 287 atoms): 9.3 min on 16 vCPUs (AMD EPYC).", "The learned potential PET-MAD, finite-difference Hessian to precondition DFT's steps, 2 runs (71 atoms): 80 s each on 4 vCPUs (AMD EPYC).", "Together these used 3.8 vCPU-hours."]}}